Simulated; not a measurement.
{"formula": "Sc4AuZnGa2", "space_group": "R-3m", "property": "plasma frequency and Fermi velocity", "method": {"name": "r²SCAN", "program": "The DFT code and BoltzTraP2 26.3.1", "known_error": "In our tests on 28 metals, its plasma frequencies missed the measured ones by 13% in the median and were mostly too high, most of all in the magnets Fe and FeSn, at 1.7 and 2.6 times the measured."}, "notes": ["BoltzTraP2 interpolated the bands from 144 irreducible k-points. The sums over the Fermi surface are at 300 K, without spin–orbit coupling. The plasma frequency is Drude's, unscreened. All electrons are taken to have one mean free path λ, which isn't calculated. Correlations that make electrons heavier are left out."], "values": {"plasma_frequency_eV": 3.36, "rms_fermi_velocity_1e5_m_per_s": 3.77, "resistivity_times_mean_free_path_1e-16_ohm_m2": 17.9, "lowest_plasma_frequency_eV": 3.2, "highest_plasma_frequency_eV": 3.44, "resistivity_times_mean_free_path_along_best_axis_1e-16_ohm_m2": 17.3, "resistivity_times_mean_free_path_along_worst_axis_1e-16_ohm_m2": 19.1}, "structure": {"cell": {"a": 4.74, "c": 23.256}, "sites": [["Sc", "6c", 0, 0, 0.1247], ["Sc", "6c", 0, 0, 0.3749], ["Au", "3a", 0, 0, 0], ["Zn", "3b", 0, 0, 0.5], ["Ga", "6c", 0, 0, 0.2475]], "relaxed_in": "r²SCAN", "starting_structure": "a calculated one from the Alexandria database"}, "ground_state": {"method": "r²SCAN", "program": "dft", "energy_above_hull_meV_per_atom": 22, "magnetic_order": "none"}, "notes_on_the_results": {"notes": ["The plasma frequency is 3.44 eV in the ab plane and 3.20 along c, with a root mean square of 3.36. On their own k-mesh, these sums have 0.57 states per eV and atom at the Fermi level.", "The resistivity times λ is 17.3 × 10⁻¹⁶ Ω m² in the ab plane and 19.1 along c, with a harmonic mean of 17.9."]}, "run_times": {"this_property": ["r²SCAN single point with band energies, 2 runs (8 atoms, 338 k-points): 11 s (bands at 58 k-points) and 16 s (bands at 144 k-points) on 4 vCPUs (AMD EPYC).", "r²SCAN single point with band energies (8 atoms, 338 k-points, bands at 320 k-points): 16 s on 16 vCPUs (AMD EPYC).", "BoltzTraP2, band interpolation and Boltzmann transport, 2 runs (8 atoms, 5 bands): 5 s (58 irreducible k-points) and 7 s (144 irreducible k-points) on 4 vCPUs (AMD EPYC).", "Together these used 6.9 vCPU-minutes."]}}